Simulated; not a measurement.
{"material": "monolayer MoSe₂ on Au(111)", "family": "contacts to monolayer semiconductors", "design": {"channel": "MoSe2", "contact": "Au", "face": null}, "system": "monolayer MoSe₂ on Au(111)", "channel": "MoSe₂", "contact": "Au", "contact_structure": "fcc", "contact_face": "(111)", "method": "One unstrained sheet on a slab of the contact, relaxed in r²SCAN+rVV10 by our DFT code, with 0.1 eV of Gaussian smearing, from a structure that the learned potential PET-MAD had chosen and relaxed. The free sheet's HSE06 band edges, with spin–orbit shifts from r²SCAN in VASP, are placed by the electrostatic potential at the sheet's innermost atoms. The values are the cells' weighted mean.", "check_against_measurements": {"summary": "Against published spectra of 18 monolayers on clean conductors (such as those of Bruix et al.), hole barriers were 0.20 eV off (root mean square, and 0.64 at worst), and the change from one channel to another 0.13 eV off, while three monolayer transistors' electron barriers (Xing et al. and Liu et al.) were 0.16 to 0.63 eV under the calculated ones. The change from one contact to another is much less sure: in those spectra it was 0.23 eV off, no better than predicting no change (0.20), and in devices, mostly of thicker flakes that were calculated as one sheet, it was 0.34 eV off against 0.42, a gain that rests on one laboratory's series, with only 5 of 14 large calculated changes measured at half their size or more. One more measured contact gave no result, as its relaxation didn't settle. A later comparison, with one spectrum each of MoSSe, WSSe, PtTe₂, phosphorene, arsenene and PbI₂ (such as that of Sakano et al.), was worse: their hole barriers were 0.38 eV off (0.73 for phosphorene), and a change of channel 0.41 eV, against 0.73 for predicting none. Beyond those, only the dichalcogenides of Mo and W, PtSe₂, InSe and GaSe were compared. The other properties, the metallic compounds and most of the other contacts weren't.", "properties": {"electron barrier": {"bar": "missed, with an error of 0.23 eV in a change of contact in spectra, against 0.20 for predicting no change, though it met the bar in devices and, over all the spectra, for a change of channel", "least_change_taken_as_resolved": "0.45 eV"}, "hole barrier": {"bar": "missed, with an error of 0.23 eV in a change of contact in spectra, against 0.20 for predicting no change, though it met the bar in devices and, over all the spectra, for a change of channel", "least_change_taken_as_resolved": "0.45 eV"}}, "failed": {"a barrier's change between two contacts, against spectra": "an error in a change of 0.23 eV, against a bar of 0.40 and 0.20 for predicting no change, though it beat that against devices"}}, "limits": "This is an ideal, clean and static contact to an undoped sheet, unlike a metal that is evaporated straight onto one. The free sheet's edges are moved rigidly, which leaves out the contact's screening of the gap and the mixing of their states. Barriers read from transistors can be far lower. Only Fe, Co and Ni have spin, and no charge density wave is looked for. The sheet can shift one thin slab's work function by up to about 0.3 eV.", "definitions": "The electron barrier is the sheet's conduction edge less the Fermi level, and the hole barrier the Fermi level less its valence edge. The spacing is between the two facing planes of atoms. The work of separation parts the two without letting either relax.", "free_sheet": {"lattice_A": [3.304, 3.304], "ionisation_energy_eV": 5.622, "electron_affinity_eV": 3.817}, "values": {"electron_barrier_eV": 0.737, "hole_barrier_eV": 1.068, "work_function_of_slab_underside_eV": 5.236, "vacuum_level_change_on_adding_sheet_eV": -0.685, "rigid_work_of_separation_J_per_m2": 0.672, "spacing_between_outer_planes_A": 2.855}, "cells": [{"contact_thickness": "4 planes", "contact_strains": [0.005, 0.005], "area_A2": 66.16, "weight": 0.5, "values": {"electron_barrier_eV": 0.692, "hole_barrier_eV": 1.113, "work_function_of_slab_underside_eV": 5.245, "vacuum_level_change_on_adding_sheet_eV": -0.742, "rigid_work_of_separation_J_per_m2": 0.635, "spacing_between_outer_planes_A": 2.863}, "largest_force_eV_per_A": 0.011, "structure_from_learned_potential": {"cell_A": [[-1.652, 8.583, 0.0], [-6.607, -5.722, 0.0], [0.0, 0.0, 27.611]], "symbols": ["Mo", "Se", "Se", "Mo", "Se", "Se", "Mo", "Se", "Se", "Mo", "Se", "Se", "Mo", "Se", "Se", "Mo", "Se", "Se", "Mo", "Se", "Se", "Au", "Au", "Au", "Au", "Au", "Au", "Au", "Au", "Au", "Au", "Au", "Au", "Au", "Au", "Au", "Au", "Au", "Au", "Au", "Au", "Au", "Au", "Au", "Au", "Au", "Au", "Au", "Au", "Au", "Au", "Au", "Au", "Au", "Au", "Au", "Au"], "positions_A": [[-12.321, -1.108, 18.942], [-12.323, 0.8, 20.603], [-12.324, 0.804, 17.292], [-13.976, 1.759, 18.945], [-13.971, 3.665, 20.608], [-13.976, 3.676, 17.291], [-10.673, 1.76, 18.945], [-10.674, 3.663, 20.611], [-10.679, 3.663, 17.28], [-12.319, 4.622, 18.941], [-12.322, 6.525, 20.608], [-12.311, 6.531, 17.283], [-7.368, 1.756, 18.95], [-7.368, 3.666, 20.606], [-7.373, 3.656, 17.292], [-9.025, 4.613, 18.942], [-9.016, 6.52, 20.608], [-9.009, 6.518, 17.286], [-10.665, 7.473, 18.944], [-10.674, 9.382, 20.607], [-10.668, 9.382, 17.295], [-1.106, 5.726, 14.235], [-3.324, 3.797, 14.274], [-0.554, 2.889, 14.267], [-5.5, 1.879, 14.253], [-2.723, 0.949, 14.297], [0.022, 0.017, 14.249], [-4.931, -0.958, 14.233], [-2.181, -1.912, 14.231], [-4.404, -3.816, 14.221], [-7.158, 1.59, 11.843], [-2.753, 5.404, 11.843], [-6.607, -1.272, 11.843], [-4.956, 3.497, 11.843], [-2.202, 2.543, 11.843], [-6.057, -4.133, 11.843], [-4.405, 0.636, 11.843], [-1.652, -0.318, 11.843], [-3.854, -2.225, 11.843], [-6.607, 3.179, 9.442], [-2.202, 6.994, 9.442], [-6.057, 0.318, 9.442], [-4.405, 5.086, 9.442], [-1.652, 4.133, 9.442], [-5.506, -2.543, 9.442], [-3.854, 2.225, 9.442], [-1.101, 1.272, 9.442], [-3.304, -0.636, 9.442], [-4.405, -3.815, 7.0], [-6.607, -5.722, 7.0], [-5.506, 1.907, 7.0], [-2.202, -1.907, 7.0], [-1.101, 5.722, 7.0], [-4.956, -0.954, 7.0], [-3.304, 3.815, 7.0], [-7.158, -2.861, 7.0], [-2.753, 0.954, 7.0]]}, "structure_after_dft": {"cell_A": [[-1.652, 8.583, 0.0], [-6.607, -5.722, 0.0], [0.0, 0.0, 27.611]], "symbols": ["Mo", "Se", "Se", "Mo", "Se", "Se", "Mo", "Se", "Se", "Mo", "Se", "Se", "Mo", "Se", "Se", "Mo", "Se", "Se", "Mo", "Se", "Se", "Au", "Au", "Au", "Au", "Au", "Au", "Au", "Au", "Au", "Au", "Au", "Au", "Au", "Au", "Au", "Au", "Au", "Au", "Au", "Au", "Au", "Au", "Au", "Au", "Au", "Au", "Au", "Au", "Au", "Au", "Au", "Au", "Au", "Au", "Au", "Au"], "positions_A": [[-12.318, -1.102, 18.76], [-12.321, 0.804, 20.42], [-12.322, 0.811, 17.102], [-13.971, 1.761, 18.764], [-13.97, 3.667, 20.425], [-13.973, 3.682, 17.104], [-10.669, 1.759, 18.764], [-10.669, 3.666, 20.422], [-10.677, 3.668, 17.104], [-12.319, 4.625, 18.766], [-12.319, 6.532, 20.421], [-12.303, 6.531, 17.102], [-7.365, 1.759, 18.771], [-7.36, 3.668, 20.423], [-7.374, 3.655, 17.103], [-9.016, 4.616, 18.765], [-9.012, 6.524, 20.423], [-9.008, 6.517, 17.103], [-10.662, 7.481, 18.767], [-10.67, 9.388, 20.426], [-10.663, 9.384, 17.105], [-1.106, 5.729, 14.228], [-3.336, 3.798, 14.26], [-0.559, 2.901, 14.256], [-5.515, 1.885, 14.243], [-2.73, 0.947, 14.275], [0.009, 0.016, 14.24], [-4.93, -0.954, 14.225], [-2.184, -1.923, 14.226], [-4.42, -3.811, 14.213], [-7.158, 1.59, 11.897], [-2.753, 5.404, 11.897], [-6.607, -1.272, 11.897], [-4.956, 3.497, 11.897], [-2.202, 2.543, 11.897], [-6.057, -4.133, 11.897], [-4.405, 0.636, 11.897], [-1.652, -0.318, 11.897], [-3.854, -2.225, 11.897], [-6.607, 3.179, 9.587], [-2.202, 6.994, 9.587], [-6.057, 0.318, 9.587], [-4.405, 5.086, 9.587], [-1.652, 4.133, 9.587], [-5.506, -2.543, 9.587], [-3.854, 2.225, 9.587], [-1.101, 1.272, 9.587], [-3.304, -0.636, 9.587], [-4.405, -3.815, 7.23], [-6.607, -5.722, 7.23], [-5.506, 1.907, 7.23], [-2.202, -1.907, 7.23], [-1.101, 5.722, 7.23], [-4.956, -0.954, 7.23], [-3.304, 3.815, 7.23], [-7.158, -2.861, 7.23], [-2.753, 0.954, 7.23]]}}, {"contact_thickness": "5 planes", "contact_strains": [0.005, 0.005], "area_A2": 66.16, "weight": 0.5, "values": {"electron_barrier_eV": 0.782, "hole_barrier_eV": 1.023, "work_function_of_slab_underside_eV": 5.227, "vacuum_level_change_on_adding_sheet_eV": -0.629, "rigid_work_of_separation_J_per_m2": 0.708, "spacing_between_outer_planes_A": 2.847}, "largest_force_eV_per_A": 0.028, "structure_from_learned_potential": {"cell_A": [[-1.652, 8.583, 0.0], [-6.607, -5.722, 0.0], [0.0, 0.0, 30.026]], "symbols": ["Mo", "Se", "Se", "Mo", "Se", "Se", "Mo", "Se", "Se", "Mo", "Se", "Se", "Mo", "Se", "Se", "Mo", "Se", "Se", "Mo", "Se", "Se", "Au", "Au", "Au", "Au", "Au", "Au", "Au", "Au", "Au", "Au", "Au", "Au", "Au", "Au", "Au", "Au", "Au", "Au", "Au", "Au", "Au", "Au", "Au", "Au", "Au", "Au", "Au", "Au", "Au", "Au", "Au", "Au", "Au", "Au", "Au", "Au", "Au", "Au", "Au", "Au", "Au", "Au", "Au", "Au", "Au"], "positions_A": [[-12.319, -1.107, 21.358], [-12.321, 0.801, 23.019], [-12.321, 0.805, 19.708], [-13.973, 1.759, 21.36], [-13.97, 3.665, 23.023], [-13.974, 3.676, 19.706], [-10.67, 1.76, 21.36], [-10.671, 3.664, 23.026], [-10.676, 3.664, 19.696], [-12.318, 4.622, 21.357], [-12.32, 6.526, 23.023], [-12.31, 6.531, 19.699], [-7.366, 1.756, 21.365], [-7.366, 3.666, 23.022], [-7.371, 3.658, 19.707], [-9.022, 4.614, 21.358], [-9.015, 6.522, 23.024], [-9.008, 6.519, 19.702], [-10.664, 7.474, 21.36], [-10.672, 9.383, 23.023], [-10.666, 9.383, 19.71], [-1.105, 5.725, 16.645], [-3.321, 3.798, 16.679], [-0.552, 2.886, 16.672], [-5.499, 1.881, 16.661], [-2.724, 0.948, 16.698], [0.022, 0.014, 16.658], [-4.932, -0.959, 16.644], [-3.834, 6.671, 16.641], [-6.055, 4.767, 16.633], [-7.158, 1.59, 14.246], [-2.753, 5.404, 14.246], [-6.607, -1.272, 14.246], [-4.956, 3.497, 14.246], [-2.202, 2.543, 14.246], [-6.057, -4.133, 14.246], [-4.405, 0.636, 14.246], [-1.652, -0.318, 14.246], [-3.854, -2.225, 14.246], [-6.607, 3.179, 11.85], [-2.202, 6.994, 11.85], [-6.057, 0.318, 11.85], [-4.405, 5.086, 11.85], [-1.652, 4.133, 11.85], [-5.506, -2.543, 11.85], [-3.854, 2.225, 11.85], [-1.101, 1.272, 11.85], [-3.304, -0.636, 11.85], [-4.405, -3.815, 9.447], [-6.607, -5.722, 9.447], [-5.506, 1.907, 9.447], [-2.202, -1.907, 9.447], [-1.101, 5.722, 9.447], [-4.956, -0.954, 9.447], [-3.304, 3.815, 9.447], [-7.158, -2.861, 9.447], [-2.753, 0.954, 9.447], [-3.854, -2.225, 7.0], [-6.057, -4.133, 7.0], [-4.956, 3.497, 7.0], [-1.652, -0.318, 7.0], [-7.158, 1.59, 7.0], [-4.405, 0.636, 7.0], [-2.753, 5.404, 7.0], [-6.607, -1.272, 7.0], [-2.202, 2.543, 7.0]]}, "structure_after_dft": {"cell_A": [[-1.652, 8.583, 0.0], [-6.607, -5.722, 0.0], [0.0, 0.0, 30.026]], "symbols": ["Mo", "Se", "Se", "Mo", "Se", "Se", "Mo", "Se", "Se", "Mo", "Se", "Se", "Mo", "Se", "Se", "Mo", "Se", "Se", "Mo", "Se", "Se", "Au", "Au", "Au", "Au", "Au", "Au", "Au", "Au", "Au", "Au", "Au", "Au", "Au", "Au", "Au", "Au", "Au", "Au", "Au", "Au", "Au", "Au", "Au", "Au", "Au", "Au", "Au", "Au", "Au", "Au", "Au", "Au", "Au", "Au", "Au", "Au", "Au", "Au", "Au", "Au", "Au", "Au", "Au", "Au", "Au"], "positions_A": [[-12.316, -1.101, 21.145], [-12.318, 0.804, 22.805], [-12.319, 0.812, 19.486], [-13.969, 1.761, 21.149], [-13.968, 3.667, 22.81], [-13.97, 3.682, 19.489], [-10.666, 1.759, 21.149], [-10.666, 3.666, 22.808], [-10.673, 3.669, 19.492], [-12.317, 4.624, 21.151], [-12.316, 6.532, 22.806], [-12.302, 6.531, 19.489], [-7.362, 1.759, 21.154], [-7.358, 3.669, 22.808], [-7.37, 3.656, 19.488], [-9.013, 4.617, 21.15], [-9.01, 6.526, 22.808], [-9.007, 6.519, 19.489], [-10.66, 7.482, 21.151], [-10.667, 9.389, 22.81], [-10.661, 9.385, 19.489], [-1.104, 5.728, 16.63], [-3.333, 3.799, 16.66], [-0.558, 2.897, 16.656], [-5.517, 1.89, 16.645], [-2.734, 0.947, 16.672], [0.005, 0.014, 16.642], [-4.932, -0.952, 16.628], [-3.838, 6.658, 16.628], [-6.073, 4.772, 16.616], [-7.158, 1.59, 14.268], [-2.753, 5.404, 14.268], [-6.607, -1.272, 14.268], [-4.956, 3.497, 14.268], [-2.202, 2.543, 14.268], [-6.057, -4.133, 14.268], [-4.405, 0.636, 14.268], [-1.652, -0.318, 14.268], [-3.854, -2.225, 14.268], [-6.607, 3.179, 11.942], [-2.202, 6.994, 11.942], [-6.057, 0.318, 11.942], [-4.405, 5.086, 11.942], [-1.652, 4.133, 11.942], [-5.506, -2.543, 11.942], [-3.854, 2.225, 11.942], [-1.101, 1.272, 11.942], [-3.304, -0.636, 11.942], [-4.405, -3.815, 9.613], [-6.607, -5.722, 9.613], [-5.506, 1.907, 9.613], [-2.202, -1.907, 9.613], [-1.101, 5.722, 9.613], [-4.956, -0.954, 9.613], [-3.304, 3.815, 9.613], [-7.158, -2.861, 9.613], [-2.753, 0.954, 9.613], [-3.854, -2.225, 7.228], [-6.057, -4.133, 7.228], [-4.956, 3.497, 7.228], [-1.652, -0.318, 7.228], [-7.158, 1.59, 7.228], [-4.405, 0.636, 7.228], [-2.753, 5.404, 7.228], [-6.607, -1.272, 7.228], [-2.202, 2.543, 7.228]]}}], "run_times": ["starting structure from the learned potential PET-MAD, 2 runs (57 to 66 atoms): 20 to 35 s each on 16 vCPUs (AMD EPYC, Intel Xeon).", "r²SCAN+rVV10 relaxation in our DFT code, 2 runs (57 to 66 atoms): 751 to 859 s each on 16 vCPUs (AMD EPYC, Intel Xeon).", "r²SCAN+rVV10 single point in our DFT code, 2 runs (57 to 66 atoms): 336 to 364 s each on 16 vCPUs (AMD EPYC, Intel Xeon).", "r²SCAN+rVV10 single points on the whole and its two parts in our DFT code, 2 runs (57 to 66 atoms): 210 to 278 s each on 16 vCPUs (Intel Xeon)."]}